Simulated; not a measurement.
{"formula": "Dy", "space_group": "Im-3m", "property": "plasma frequency and Fermi velocity", "method": {"name": "r²SCAN", "program": "Our DFT code and BoltzTraP2 26.3.1", "known_error": "In our tests on 28 metals, its plasma frequencies missed the measured ones by 13% in the median and were mostly too high, most of all in the magnets Fe and FeSn, at 1.7 and 2.6 times the measured."}, "notes": ["BoltzTraP2 interpolated the bands from 220 irreducible k-points. The sums over the Fermi surface are at 300 K, without spin–orbit coupling. The plasma frequency is Drude's, unscreened. All electrons are taken to have one mean free path λ, which isn't calculated. Correlations that make electrons heavier are left out.", "The remaining notes are on the crystal's structure and ground state.", "Dy is calculated as trivalent, with its 4f electrons held in the core, so their moment and levels are left out. Its PAW file is pslibrary's, regenerated with an added f projector that was set by agreement with VASP."], "values": {"plasma_frequency_eV": 4.76, "rms_fermi_velocity_1e5_m_per_s": 3.57, "resistivity_times_mean_free_path_1e-16_ohm_m2": 8.36}, "structure": {"cell": {"a": 3.999}, "sites": [["Dy", "2a", 0, 0, 0]], "relaxed_in": "r²SCAN", "starting_structure": "a calculated one from the Materials Project"}, "ground_state": {"method": "r²SCAN", "program": "our DFT code", "energy_above_hull_meV_per_atom": 117, "magnetic_order_without_4f_moments": "none"}, "notes_on_the_results": {"notes": ["On their own k-mesh, these sums have 2.17 states per eV and atom at the Fermi level.", "The remaining notes are on the crystal's structure and ground state.", "Another structure of this formula, a measured one (COD 9010993) in space group P6_3/mmc, lies 117 meV per atom below the crystal."]}, "run_times": {"this_property": ["Our DFT code, r²SCAN single point with band energies, 3 runs (1 atom, 11×11×11 k-mesh): from 5 s (bands at 220 k-points) to 7 s (bands at 320 k-points) on 4 vCPUs, summing to 18 s.", "BoltzTraP2, band interpolation and Boltzmann transport, 2 runs (1 atom, 3 bands): 7 s (220 irreducible k-points) and 8 s (84 irreducible k-points) on 4 vCPUs (Intel Xeon).", "Together these used 2.2 vCPU-minutes."]}}